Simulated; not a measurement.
{"formula": "Cu2CdGeSe3S", "space_group": "Cm", "property": "point defect", "of": {"defect": "Sb on Ge's site"}, "method": {"name": "r²SCAN supercell at one k-point, searched from several starting structures in PBEsol, corrected for its size, and set against HSE06's band edges", "program": "VASP 6.6.1, with our DFT code for the band edges and the permittivity, and pydefect 0.10.1 for the correction"}, "notes": ["Only the nearest neighbours are listed, so longer bonds may be left out.", "The remaining notes are on the crystal's structure and ground state.", "r²SCAN puts Cu's and Ag's filled d levels too high, so such a compound's gap is typically 0.6 to 1.1 eV too narrow, and can close."], "caution": "Some of these results are doubtful; see the notes after them.", "structure": {"cell": {"a": 8.054, "b": 8.074, "c": 6.76, "beta": 126.05}, "sites": [["Cu", "4b", 0, 0.2356, 0], ["Cd", "2a", 0.4869, 0, 0.4781], ["Ge", "2a", 0.9993, 0, 0.4831], ["Se", "2a", 0.6307, 0, 0.2102], ["Se", "4b", 0.1311, 0.2315, 0.757], ["S", "2a", 0.0929, 0, 0.2239]], "relaxed_in": "r²SCAN", "starting_structure": "a calculated one from the Open Quantum Materials Database"}, "values": {"host_band_gap_eV": 1.02, "stable_charges": [1, 0], "transition_levels": [{"charges": "+1/0", "above_valence_band_eV": 0.77, "below_conduction_band_eV": 0.25}], "formation_energy_with_fermi_level_at_valence_band_top_eV": {"+1": 0.54, "0": 1.31, "-1": 2.49}, "formation_energy_with_fermi_level_in_mid_gap_eV": 1.05, "growth_for_these_energies": {"favours_the_defect": "most", "chemical_potentials_from_elements_at_0_K_eV": {"Sb": -0.03, "Ge": 0.0}, "in_equilibrium_with": ["the phases into which the crystal would decompose, in its place", "elemental Ge", "solid GeSe₂ from the Materials Project", "solid GeSbSe (structure by analogy)"]}, "unpaired_electrons": {"+1": 0, "0": 1}, "capture_of_a_carrier": {"charge_before": 0, "captures": "hole", "zero_phonon_line_eV": 0.77, "relaxation_energy_eV": 0.17, "mean_phonon_energy_meV": 22, "huang_rhys_factor": 7.5, "classical_barrier_to_nonradiative_capture_eV": 0.54, "emission_peak_if_radiative_eV": 0.6, "emission_width_at_300_K_eV": 0.23}}, "ground_state": {"method": "r²SCAN", "program": "our DFT code", "energy_above_hull_meV_per_atom": 9, "magnetic_order": "none"}, "notes_on_the_results": {"notes": ["Charges from +1 to −1 were calculated, in a supercell of 48 atoms whose images lie 10.5 Å apart. There, at one mean-value k-point, away from Γ, VASP relaxed eleven defect structures with PBEsol, and then, with r²SCAN, the best at each charge that the defect held. A relaxation stops, often at its first step in the second functional, once it is predicted to gain under 4 meV more in the first or 8 meV in the second, and that gain is counted. One that runs out of steps may have up to 50 meV left. The size correction (after Kumagai and Oba) uses a static permittivity of 11.6 to 12.0 by axis, from our DFT code's perturbation theory with r²SCAN. That functional gives this crystal a direct gap of only 0.30 eV, so the permittivity is a rough one, from a coarse k-mesh that avoids the points of high symmetry.", "Aligned by the mean electrostatic potential, HSE06's valence-band top lies 0.56 eV below r²SCAN's, and its conduction-band bottom 0.15 eV above r²SCAN's, whose gap is 0.31 eV with the supercell's settings. Unless it is said below, a deep level stays put while those edges move, so its depth changes by that edge's shift.", "No negative state was found to be stable in the gap (though the crossing (0/−1) lies only 0.16 eV inside the conduction band).", "At a charge of +1, it has 1 S at 2.46 Å and 3 Se at 2.57 Å, where Ge had 1 S at 2.28 Å and 3 Se at 2.40 Å. At a charge of 0, with one unpaired electron and 67% of the atoms' spin on three Se, one S and one Sb, it has 1 S at 2.56 Å and 3 Se at 2.66 Å, where Ge had 1 S at 2.28 Å and 3 Se at 2.40 Å.", "These energies put the crystal 9 meV per atom above its competing phases of other formulas, which is within the functional's error, so it is taken as level with them, which narrows the chemical potentials' range or fixes them.", "At a charge of 0 the defect can capture a hole from the valence-band top, which frees 0.77 eV. The atoms then move, by 2.2 amu^½ Å in mass-weighted distance, and give 0.17 eV to phonons, so the emission peaks at 0.60 eV. By the forces that set off that motion, the phonons' mean energy is 22 meV, and so the Huang–Rhys factor is 7.5. That makes the band 0.14 eV wide at half its height in the cold, and 0.23 eV at 300 K. The two states' parabolas cross 0.54 eV up, which is the classical barrier to capture without light. Any error in HSE06's gap passes into these energies. Stiff modes rule the phonons' mean energy, so the Huang–Rhys factor is a lower bound. In our tests in GaN, this method's emission peaks were 0.15 to 0.9 eV too low.", "Not every starting structure settled in the search for a distortion that traps an electron at a charge of +1, so a lower state at a charge of 0 may have been missed."], "on_the_method": {"known_error": "Twenty donors' levels were 0.15 eV from measured ones on average, but the seven deeper than 0.1 eV were 0.4 off and the worst 1.4; formation energies were 0.5 eV off for Schottky and Frenkel pairs, nearly all in halides, and a like calculation of neutral oxygen vacancies was 0.8 eV off."}}, "run_times": {"this_property": ["Our DFT code, r²SCAN single point (8 atoms, 60 k-points): 16 s on 4 vCPUs (Intel Xeon Platinum 8175M).", "Our DFT code, HSE06 single point with band energies (8 atoms, 80 k-points, bands at 1 k-point): 80 s on 16 vCPUs (AMD EPYC).", "Our DFT code, r²SCAN single point with band energies (8 atoms, 5×5×5 k-mesh, bands at 4 k-points): 15 s on 4 vCPUs (AMD EPYC).", "Our DFT code, r²SCAN DFPT permittivity and Born charges with their ground state (8 atoms, 48 k-points): 2.5 min on 16 vCPUs (AMD EPYC).", "Our DFT code, r²SCAN DFPT Γ-point phonons with their ground state (8 atoms, 48 k-points): 15 min on 16 vCPUs (AMD EPYC).", "pydefect, finite-size charge corrections, 12 runs: 2 s each on 4 vCPUs, summing to 24 s.", "Its runs, timed or not, include those on the perfect crystal, and any on an element, but not those behind its hull of competing phases."]}}